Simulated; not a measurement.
{"formula": "KGaP2O7", "space_group": "P2_1/c", "property": "relaxed structure and formation energy", "method": {"name": "r²SCAN", "program": "dft", "known_error": "On oxides and halides in our tests, it missed measured formation enthalpies by 0.07 eV per atom and volumes by 1% on average. Its competing phases and elements may have used any of our builds. Put on one zero, their energies agreed within 0.13 meV per atom in nine of ten, but about one magnetic run in fifty ended in another state."}, "notes": ["A learned potential took the relaxation's first steps, and DFT finished it. No distortion of lower symmetry was looked for, except any that an order of spins or orbitals brings, so the crystal may be unstable against one.", "The hull is built from a list of measured and predicted phases of these elements, in the same method. Most of those were relaxed by a learned potential and then loosely by DFT, which in a few left the potential's cell as it was.", "A label such as P1 counts that element's sites, in the structure's order.", "The formation energy is relative to bcc K, α-Ga, black P (measured enthalpies usually start from red P or else from white P, which lies higher) and O₂ molecules.", "Our list of phases has no other structure of this formula, so none was compared.", "The gap in r²SCAN is typically 20 to 30% too narrow, by our tests."], "structure": {"cell": {"a": 7.328, "b": 9.856, "c": 8.182, "beta": 106.81}, "sites": [["K", "4e", 0.1753, 0.1788, 0.0544], ["Ga", "4e", 0.2368, 0.5999, 0.2608], ["P", "4e", 0.1311, 0.5966, 0.8316], ["P", "4e", 0.4408, 0.6358, 0.6915], ["O", "4e", 0.0055, 0.5058, 0.2785], ["O", "4e", 0.0811, 0.737, 0.7533], ["O", "4e", 0.1424, 0.592, 0.0163], ["O", "4e", 0.3196, 0.6049, 0.5122], ["O", "4e", 0.3386, 0.5573, 0.8149], ["O", "4e", 0.3586, 0.0781, 0.7652], ["O", "4e", 0.4526, 0.7148, 0.2434]], "relaxed_in": "r²SCAN", "before_relaxation": {"source": "a calculated one from the Materials Project", "space_group": "P2_1/c", "cell": {"a": 7.33, "b": 9.859, "c": 8.171, "beta": 106.87}, "sites": [["K", "4e", 0.1764, 0.1785, 0.0559], ["Ga", "4e", 0.2367, 0.5996, 0.2605], ["P", "4e", 0.1302, 0.5968, 0.8309], ["P", "4e", 0.4406, 0.6355, 0.692], ["O", "4e", 0.0062, 0.5053, 0.2791], ["O", "4e", 0.0806, 0.7368, 0.7526], ["O", "4e", 0.1418, 0.5924, 0.0154], ["O", "4e", 0.3208, 0.6047, 0.5124], ["O", "4e", 0.337, 0.5575, 0.8141], ["O", "4e", 0.3594, 0.0777, 0.7634], ["O", "4e", 0.4523, 0.7154, 0.2435]]}}, "values": {"formation_energy_eV_per_atom": -2.412, "energy_above_hull_meV_per_atom": 0, "cohesive_energy_eV_per_atom": 5.17, "band_gap_eV": 5.49, "gap_is_direct": false, "least_direct_gap_eV": 5.6, "density_g_per_cm3": 3.32, "volume_Å3_per_atom": 12.86, "magnetic_order": "none", "dimensions_of_bonding": 3, "is_polar": false, "nearest_neighbours_Å": {"P–O": 1.49, "Ga–O": 1.92, "K–O": 2.73}, "neighbours": {"K": "10 O at 2.73 to 3.20 Å [1 more O at 3.58 Å]", "Ga": "6 O at 1.92 to 1.98 Å [GaO₆ octahedron, angles 83 to 98°]", "P1 and P2": "4 O at 1.49 to 1.62 Å", "O1, O2 and O6": "1 P at 1.52 Å, 1 Ga at 1.96 to 1.97 Å (P–O–Ga 132 to 138°) and 2 K at 2.73 to 3.20 Å", "O3 and O4": "1 P at 1.49 to 1.51 Å, 1 Ga at 1.92 to 1.97 Å (P–O–Ga 159 to 162°) and 1 K at 3.04 to 3.17 Å", "O5": "2 P at 1.61 and 1.62 Å (124° apart) and 1 K at 3.15 Å", "O7": "1 P at 1.53 Å, 1 Ga at 1.98 Å (P–O–Ga 126°) and 1 K at 2.77 Å"}, "shortest_distances_of_other_pairs_Å": {"K–P": 3.4, "K–Ga": 3.76}, "lowest_mixture_of_other_formulas": [{"formula": "GaPO4", "space_group": "P3_121", "share_of_atoms": 0.545, "formation_energy_eV_per_atom": -2.312, "structure_is_from": "the Materials Project"}, {"formula": "KPO3", "space_group": "P2_1/c", "share_of_atoms": 0.455, "formation_energy_eV_per_atom": -2.45, "structure_is_from": "the Materials Project"}], "energy_above_that_mixture_meV_per_atom": -37}, "notes_on_the_results": {"notes": ["Through its 6 O, Ga shares corners with 6 P. Through its 4 O, each P shares corners with 3 Ga and 1 P (P–O–P 124°). That count leaves out K.", "The relaxed crystal is itself among the listed phases, one from the Materials Project, and the Materials Project or the COD lists a sample in its space group.", "No moments survive from a start with parallel spins.", "The band gap is indirect, from the zone-boundary point k = (0.5, 0, 0) to Γ. The least direct gap lies at Γ. Here k is in the reciprocal axes of the conventional cell."]}, "run_times": {"relaxation_and_ground_state": ["The learned potential PET-MAD, first guess at the structure, which DFT may not use (44 atoms): 26 s on 4 vCPUs (AMD EPYC).", "r²SCAN single point, 2 runs (44 atoms): 10 s (20 k-points, spin-polarised) and 18 s (72 k-points) on 16 vCPUs (AMD EPYC).", "r²SCAN relaxation (44 atoms, 20 k-points, 6 steps): 17 s on 16 vCPUs (AMD EPYC).", "r²SCAN single point with band energies, 3 runs (44 atoms, 20 k-points): from 11 s (bands at 9 k-points) to 29 s (bands at 69 k-points) on 16 vCPUs (AMD EPYC), summing to 56 s.", "Together these used 29 vCPU-minutes."]}}